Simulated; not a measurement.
{"formula": "Pd2HfAl", "space_group": "Fm-3m", "property": "sound speeds, the Debye temperature, and rough estimates of the thermal conductivity", "method": {"name": "Christoffel's equation for sound, starting from the crystal as relaxed in optB86b-vdW", "program": "VASP 6.6.1", "run_in": "optB86b-vdW", "by_quantity": ["Debye temperature, longitudinal speed of sound, transverse speed of sound: optB86b-vdW, from the elastic constants"], "in_general": "The elastic constants, from strained cells in the ground state's own method, give the speeds and the Debye temperature. Cahill's model gives the conductivity of a glass, and Slack's formula a rough one for the crystal, with no scattering calculated and the anharmonicity guessed from Poisson's ratio. In our test on 51 measured crystals, with r²SCAN's elastic constants, Slack's was typically off by a factor of 2.6, either way. The ground state's own program gives the stresses. Our own scripts fit the elastic constants to them, and apply the published formulas."}, "caution": "Some of these results are doubtful; see the notes after them.", "structure": {"cell": {"a": 6.384}, "sites": [["Pd", "8c", 0.25, 0.25, 0.25], ["Hf", "4a", 0, 0, 0], ["Al", "4b", 0.5, 0.5, 0.5]], "relaxed_in": "optB86b-vdW", "starting_structure": "a calculated one from the Materials Project"}, "values": {"longitudinal_sound_speed_of_a_polycrystal_in_km/s": 4.25, "shear_sound_speed_of_a_polycrystal_in_km/s": 1.38, "Debye_mean_of_the_sound_speeds_in_km/s": 1.56, "highest_sound_speed_in_any_direction_in_km/s": 4.29, "lowest_sound_speed_in_any_direction_in_km/s": 1.24, "acoustic_impedance_of_a_polycrystal_in_MRayl": 45.4, "Debye_temperature_from_the_elastic_constants_in_K": 184, "least_lattice_thermal_conductivity_at_300_K_by_Cahill's_model_in_W/(m_K)": 0.57, "lattice_thermal_conductivity_at_300_K_by_Slack's_formula_in_W/(m_K)": null}, "notes_on_the_results": {"notes": ["Sound, from the elastic constants by VASP's optB86b-vdW: in a polycrystal 4.25 km/s lengthwise and 1.38 in shear, from a bulk modulus of 166 GPa, a shear modulus of 20.2 GPa and a density of 10.68 g/cm³. Its acoustic impedance is 45.4 MRayl.", "The three waves' speeds in km/s are 4.20, 1.47 and 1.47 along a. Over all directions they range from 1.24 to 4.29.", "Debye temperature: 184 K, from a mean speed of 1.56 km/s, which is over the single crystal's directions and weights the slowest waves most.", "Cahill's model gives 0.57 W/(m K) at 300 K for the conductivity that its lattice would have as a glass, which is roughly the least that it could have.", "In optB86b-vdW it is a metal, whose electrons carry and scatter heat, so Slack's estimate is left out.", "A strain moves atoms by up to 0.07 Å, so a constant may depend on the strain's size."]}, "run_times": {"this_calculation": ["The learned potential PET-OMat, finite-difference Hessian to precondition DFT's relaxation, 3 runs (4 atoms): 1 to 9 s each on 4 vCPUs (Intel Xeon), summing to 18 s.", "VASP, optB86b-vdW relaxation in a fixed cell for the elastic constants, 3 runs (4 atoms, 16×16×16 k-mesh): from 2.1 min (1 step) to 15 min (5 steps) on 16 vCPUs, summing to 27 min.", "VASP, optB86b-vdW single point for the elastic constants (4 atoms, 16×16×16 k-mesh): 57 s on 16 vCPUs (Intel Xeon).", "Together these used 7.6 vCPU-hours."]}}